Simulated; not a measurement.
{"formula": "InVO4", "space_group": "Pnc2", "property": "electric field gradients and quadrupole couplings", "method": {"name": "r²SCAN", "program": "dft", "known_error": "In our tests on 74 crystals, 83 quadrupole couplings of various elements lay typically 10% from the measured ones, and within 25% four times in five, though small ones can be far off."}, "notes": ["The gradients are for atoms at rest. Vzz is the tensor's principal value of largest size. A coupling is the size of eQVzz/h, for the isotope's tabulated quadrupole moment Q (Stone, IAEA, INDC(NDS)-0833, 2021). A site's number counts its element's sites in the structure's order.", "Spin–orbit coupling is left out, which can move the gradients at and beside In. In our tests it moved some heavy elements' by next to nothing, and Bi's in Bi₂Se₃ by over half.", "The remaining notes are on the crystal's structure and ground state.", "In our tests on thirteen oxides of pentavalent V, the gap in r²SCAN was from 13% narrower than the measured one to 30% wider, and more often wider."], "structure": {"cell": {"a": 4.983, "b": 4.666, "c": 5.879}, "sites": [["In", "2a", 0, 0, 0], ["V", "2b", 0.5, 0, 0.3796], ["O", "4c", 0.2053, 0.1985, 0.2897], ["O", "4c", 0.35, 0.7393, 0.057]], "relaxed_in": "r²SCAN", "starting_structure": "a calculated one from the Alexandria database"}, "values": {"sites": {"In": {"Vzz_1e21_V_per_m2": -4.72, "asymmetry": 0.08, "Vzz_axis": "at 38° to its shortest bond (to O)", "isotope": "115In", "quadrupole_coupling_size_MHz": 88.1, "highest_NQR_line_MHz": 14.7}, "V": {"Vzz_1e21_V_per_m2": -7.69, "asymmetry": 0.72, "isotope": "51V", "quadrupole_coupling_size_MHz": 9.67, "highest_NQR_line_MHz": 1.96}, "O1": {"Vzz_1e21_V_per_m2": -6.78, "asymmetry": 0.71, "isotope": "17O", "quadrupole_coupling_size_MHz": 4.2, "highest_NQR_line_MHz": 1.16}, "O2": {"Vzz_1e21_V_per_m2": -3.27, "asymmetry": 0.8, "isotope": "17O", "quadrupole_coupling_size_MHz": 2.02, "highest_NQR_line_MHz": 0.553}}}, "ground_state": {"method": "r²SCAN", "program": "dft", "energy_above_hull_meV_per_atom": 60, "magnetic_order": "none"}, "notes_on_the_results": {"notes": ["Among the atoms of In, Vzz lies along 2 different directions.", "By Löwdin's projections, In's p orbital along the axis of Vzz holds 0.40 electrons, and the two across it 0.38 each on average. These counts move charge from anions to cations, so they compare only between sites with like neighbours, and to about 0.03 electron. In our tests an imbalance of under 0.2 electron followed the gradient poorly.", "The remaining notes are on the crystal's structure and ground state.", "The crystal lies 60 meV per atom above another structure of this formula, a measured one (COD 2106117) in space group Cmcm."]}, "run_times": {"this_property": ["r²SCAN single point with electric field gradients (12 atoms, 256 k-points): 20 s on 4 vCPUs (AMD EPYC).", "r²SCAN single point (12 atoms, 256 k-points): 26 s on 4 vCPUs (AMD EPYC).", "Together these used 3.1 vCPU-minutes."]}}